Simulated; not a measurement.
{"formula": "MoO3", "space_group": "Pc", "property": "orbital make-up of the electronic states", "method": {"name": "r²SCAN+rVV10, with Löwdin's projections of the states", "program": "our DFT code", "known_error": "In our tests on 61 crystals, our DFT code and VASP agreed within 0.05 eV on a centre and 1 point on a share nine times in ten, but another choice of orbitals often changes a share by 10 to 60% of itself, and typically moves a centre by 0.1 eV, or by 0.3 for an early metal's d and 0.7 for a metal's p."}, "notes": ["Our DFT code projects the states on free atoms' orbitals, made orthogonal by Löwdin's method, and our own script averages over energy, so counts and shares are approximate.", "A shell's centre is the mean energy of the middle 80% of its filled states, over all its element's atoms, and its marks are the means around their 10% and 90% points. Its count includes its share of the bonds, so a formally empty shell has one too.", "What a shell has below the lowest energy that is counted, as in the 2s bands of N, O and F, is left out, so its count can be short.", "Energies are from the valence-band top, and states are counted down to −12 eV. A shell may have gaps between its marks, so its centre is a mean and needn't be a level. Weight in a distant band can pull a mark far out, and the centre too.", "The shares of the highest filled and the lowest empty state are means over any states that are degenerate with them. Those within 0.3 eV can differ, since a flatter band nearby can outweigh that state.", "The rest of the states lies in shells that aren't named, such as most elements' outer s, or in no orbital, as between the atoms. Most metals' empty p shells aren't projected on, so their neighbours' counts and shares take in part of that weight.", "The remaining notes are on the crystal's structure and ground state.", "The gap in r²SCAN+rVV10 is typically 20 to 30% too narrow, by our tests."], "caution": "The crystal's structure or ground state is in some doubt; see the notes after the results.", "values": {"filled_shells": {"Mo 4d": {"electrons_per_atom": 3.3, "centre_eV": -4.05, "lower_mark_eV": -5.7, "upper_mark_eV": -2.1}, "O 2p": {"electrons_per_atom": 4.7, "centre_eV": -2.34, "lower_mark_eV": -5.1, "upper_mark_eV": -0.5}}, "shares_within_0.3_eV_of_the_valence_band_top_percent": {"O 2p": 98, "Mo 4d": 1, "the rest": 1}, "shares_within_0.3_eV_of_the_conduction_band_bottom_percent": {"Mo 4d": 67, "O 2p": 28, "the rest": 5}, "shares_of_the_highest_filled_state_percent": {"O 2p": 99, "the rest": 1}, "shares_of_the_lowest_empty_state_percent": {"Mo 4d": 69, "O 2p": 24, "the rest": 8}}, "structure": {"cell": {"a": 7.474, "b": 5.168, "c": 5.364, "beta": 90.73}, "sites": [["Mo", "2a", 0, 0.2684, 0], ["Mo", "2a", 0.4997, 0.2498, 0.0074], ["O", "2a", 0.0689, 0.452, 0.6666], ["O", "2a", -0.018, 0.0423, 0.2409], ["O", "2a", 0.2742, 0.1612, -0.0282], ["O", "2a", 0.5693, -0.0465, 0.7526], ["O", "2a", 0.4804, 0.548, 1.1624], ["O", "2a", 0.7732, 0.3379, 0.942]], "relaxed_in": "r²SCAN+rVV10", "starting_structure": "a calculated one from the Alexandria database"}, "ground_state": {"method": "r²SCAN+rVV10", "program": "our DFT code", "energy_above_hull_meV_per_atom": 17, "magnetic_order": "none"}, "notes_on_the_results": {"notes": ["The remaining notes are on the crystal's structure and ground state.", "The crystal's relaxation moved far from the starting structure.", "The crystal's strongest bonds, judged by their lengths, formed layers before its relaxation, and now form a three-dimensional network.", "The crystal lies 17 meV per atom above another structure of this formula, in space group P2_1/c."]}, "run_times": {"this_property": ["Our DFT code, r²SCAN+rVV10 single point with density of states (16 atoms, 100 k-points, 968-point k-mesh for the density of states): 66 s on 16 vCPUs (AMD EPYC)."]}}